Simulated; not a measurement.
{"formula": "Nb2AlB6", "space_group": "P6/mmm", "property": "electric field gradients and quadrupole couplings", "method": {"name": "r²SCAN", "program": "dft", "known_error": "In our tests on 74 crystals, 83 quadrupole couplings of various elements lay typically 10% from the measured ones, and within 25% four times in five, though small ones can be far off."}, "notes": ["The gradients are for atoms at rest. Vzz is the tensor's principal value of largest size. A coupling is the size of eQVzz/h, for the isotope's tabulated quadrupole moment Q (Stone, IAEA, INDC(NDS)-0833, 2021)."], "caution": "Some of these results are doubtful; see the notes after them.", "structure": {"cell": {"a": 5.288, "c": 3.325}, "sites": [["Nb", "2c", "1/3", "2/3", 0], ["Al", "1a", 0, 0, 0], ["B", "6k", 0.3293, 0, 0.5]], "relaxed_in": "r²SCAN", "starting_structure": "a calculated one from the Alexandria database"}, "values": {"sites": {"Nb": {"Vzz_1e21_V_per_m2": 3.49, "asymmetry": 0.0, "isotope": "93Nb", "quadrupole_coupling_size_MHz": 27.0, "highest_NQR_line_MHz": 4.5}, "Al": {"Vzz_1e21_V_per_m2": 0.8, "asymmetry": 0.0, "Vzz_axis": "along c", "isotope": "27Al", "quadrupole_coupling_size_MHz": 2.85, "highest_NQR_line_MHz": 0.856}, "B": {"Vzz_1e21_V_per_m2": 0.42, "asymmetry": 0.76, "isotope": "11B", "quadrupole_coupling_size_MHz": 0.415, "highest_NQR_line_MHz": 0.227}}}, "ground_state": {"method": "r²SCAN", "program": "dft", "energy_above_hull_meV_per_atom": 64, "magnetic_order": "none"}, "notes_on_the_results": {"notes": ["By Löwdin's projections, Al's p orbital along the axis of Vzz holds 0.41 electrons, and the two across it 0.50 each on average. These counts move charge from anions to cations, so they compare only between sites with like neighbours, and to about 0.03 electron. In our tests an imbalance of under 0.2 electron followed the gradient poorly.", "At Nb and B, a coarser mesh of k-points may change the gradient by up to a quarter, or by 0.04 × 10²¹ V/m² where it is small.", "The remaining notes are on the crystal's structure and ground state.", "Another structure of this formula, one from the Materials Project in space group P6/mmm too but with its atoms arranged differently, lies 21 meV per atom below the crystal."]}, "run_times": {"this_property": ["r²SCAN single point with electric field gradients (9 atoms, 6,400 k-points): 7 s on 16 vCPUs (AMD EPYC).", "r²SCAN single point with electric field gradients (9 atoms, 2,736 k-points): 9 s on 4 vCPUs (AMD EPYC).", "r²SCAN single point (9 atoms, 1,500 k-points): 7 s on 4 vCPUs (AMD EPYC).", "Together these used 2.9 vCPU-minutes."]}}